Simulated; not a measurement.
{"material": "amorphous Si₆₈Mg₃₂ oxide", "family": "silicate, aluminate and oxynitride glasses", "design": {"Al": 0, "Mg": 32, "Sr": 0, "La": 0, "Y": 0, "Sc": 0, "Ta": 0, "Ti": 0, "nitrogen": 0}, "nominal_atomic_percent": {"Si": 25.37, "Mg": 11.94, "O": 62.69}, "method": "A learned potential (a NEP fitted to r²SCAN) cooled 16 melts of about 402 atoms from 4008 K at 7 K/ps in LAMMPS. Anions were kept from pairing in the melts, and any percentage of N in the name is of the anions. The densities and neighbours are the potential's, at 300 K, over the 16 that stayed amorphous. The mean coordination counts the anions around a cation, which lie within 2.7 Å of Mg and 2.1 Å of Si. The neighbours are counted in the same way. The rest are means over small cells, which the potential quenched faster. r²SCAN in the DFT code relaxed the atoms without spin, in a cell whose volume the potential had set, and HSE06 was run on the result. A gap lies between a cell's highest filled and lowest empty levels at Γ, so tail and defect states count. The formation energy is from the elements' crystals and O₂ and N₂ molecules, with no correction. The quench is many orders of magnitude faster than any real melt's, and the glass has no hydrogen or pores, so a deposited film may be denser or lighter. This composition may crystallise or unmix when it is really melted.", "check_against_measurements": {"summary": "This method's density was compared with 56 measurements on bulk silicate, aluminate and oxynitride glasses, of which 23 were new after the potential's last refit. It was 4% low on average and 11% low at worst, in the only glass with Ta, and a change between two glasses was off by 3.7% (root mean square). Only one glass had Ti, and every one with nitrogen also had Mg, Sr, Sc, Y or La. The number density is the same quantity over the known mean mass, so it has the same errors. No deposited film was compared, and nor was any gap, formation energy or coordination number.", "properties": {"density": {"bar": "met", "least_change_taken_as_resolved": "8%"}, "number density": {"bar": "met", "least_change_taken_as_resolved": "8%"}}}, "density_g_per_cm3": {"mean": 2.41, "standard_error": 0.008}, "atoms_per_nm3": {"mean": 72.374, "standard_error": 0.253}, "mean_coordination": {"mean": 4.191, "standard_error": 0.008}, "formation_energy_ev_per_atom": {"mean": -2.908, "standard_error": 0.004}, "r2scan_gap_ev": {"mean": 4.401, "standard_error": 0.15}, "hse06_gap_ev": {"mean": 5.501, "standard_error": 0.153}, "each_glass_density_g_per_cm3": [2.392, 2.382, 2.452, 2.367, 2.37, 2.486, 2.437, 2.393, 2.402, 2.452, 2.406, 2.417, 2.405, 2.37, 2.428, 2.409], "neighbours": {"Mg": {"O": {"number": 4.591, "distance_angstrom": 2.075}}, "Si": {"O": {"number": 4.002, "distance_angstrom": 1.629}}}, "small_cells": {"asked": 6, "relaxed": 6, "with_hse06": 6, "whose_relaxation_ended_early": 0, "with_crystalline_order": 0}, "run_times": ["a learned potential's quench at 7 K/ps in LAMMPS, 4 melts to a run, 4 runs (402 atoms): 4,264 to 4,468 s each on 4 vCPUs (AMD EPYC).", "a learned potential's quench of 6 small cells in LAMMPS (80 atoms): 235 s on 4 vCPUs (AMD EPYC).", "r²SCAN relaxation, 6 runs (78 to 80 atoms): 29 to 57 s each on 16 vCPUs (AMD EPYC, Intel Xeon).", "r²SCAN single point, 6 runs (78 to 80 atoms): 5 to 10 s each on 16 vCPUs (AMD EPYC).", "HSE06 single point, 6 runs (78 to 80 atoms): 14 to 22 s each on 16 vCPUs (AMD EPYC)."]}